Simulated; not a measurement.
{"formula": "LaCeO2Br2", "space_group": "P4mm", "property": "magnetic ordering temperature, exchange couplings and magnons", "method": {"name": "r²SCAN+rVV10 fit to collinear orders' energies, with a classical Monte Carlo", "program": "The DFT code and UppASD 6.0.2", "known_error": "Our tests had too few crystals with such spins to give its error."}, "notes": ["These values belong to the calculated collinear order, which may well not be the real one, and another order would have others.", "The couplings are from the energies of collinear orders, with the relaxed crystal held. 14 runs were made, in cells of up to 24 atoms. The k-meshes have 36 to 75 points.", "The Curie–Weiss temperature is much rougher than an ordering temperature, and can have the wrong sign where couplings compete.", "With the same couplings, quantum spins S would have mean-field and Curie–Weiss temperatures (S + 1)/S times as large as these classical ones.", "The remaining notes are on the crystal's structure and ground state.", "r²SCAN leaves the 4f electron of trivalent Ce at the Fermi level, which can make an insulator a metal. A partly filled 4f shell has several states in r²SCAN, and a calculation can end in one that is up to 0.1 eV per atom above the lowest.", "Beside the open 4f shell of trivalent Ce, Eu or Yb, the gap in r²SCAN+rVV10 usually opens at the 4f levels, and was 4 to 8 times too narrow in our tests on five oxides.", "r²SCAN+rVV10 can choose the wrong magnetic order, or give one to a crystal that really has none."], "caution": "Some of these results are doubtful; see the notes after them.", "values": {"neel_temperature_K": null}, "structure": {"cell": {"a": 4.122, "c": 7.399}, "sites": [["La", "1a", 0, 0, 0], ["Ce", "1b", 0.5, 0.5, 0.321], ["O", "2c", 0.5, 0, 0.1637], ["Br", "1a", 0, 0, 0.5226], ["Br", "1b", 0.5, 0.5, 0.7992]], "relaxed_in": "r²SCAN+rVV10", "starting_structure": "a calculated one from the Open Quantum Materials Database"}, "ground_state": {"method": "r²SCAN+rVV10", "program": "dft", "energy_above_hull_meV_per_atom": 1, "magnetic_order": "antiferromagnetic"}, "notes_on_the_results": {"notes": ["The fit is too poor for any of the figures below to be given as a value. Such a misfit comes from couplings of more than two spins, from orbitals that are filled differently in different orders, or from longer couplings than could be fitted.", "They are fitted to E = −Σ J e·e over pairs of unit vectors, so a positive J favours parallel spins. There are 4 couplings, out to 8.2 Å, which take in those of longer bonds. Of the couplings, 2 are too small to tell from none, and taken as none. The fit misses the energies by 11 meV per spin, where those energies span 62 meV per spin. The spins are Ce 1.0 μB, by the orders' net moments. Spin–orbit coupling is left out, and the functional describes the f moments of Ce badly, so what follows may be far from the truth.", "The chief couplings in meV, each with the first atom's number of such neighbours and how their spins lie: Ce–Ce −11.6 (4 at 4.12 Å, half opposed), +7.0 (4 at 5.83 Å, opposed).", "All of one atom's couplings add up to: Ce −27.9 meV. In such a sum each counts as positive where it favours this order. In the model, parallel spins lie 4.8 meV per spin below this order, with the structure held.", "Cooled in UppASD, the model ends in a spiral or canted state, 51 meV per spin below this order. In that state the Ce–Ce pairs at 4.12 Å that are parallel in this order have a mean cosine of −1.00, and the Ce–Ce pairs at 5.83 Å that are opposed in this order have a mean cosine of +1.00.", "In a classical Monte Carlo (UppASD) the cooled state orders at 147 K, against 287 K in mean field. That state isn't the collinear order that was calculated. In one direction its order has next to no stiffness, since its layers or chains are hardly coupled or since couplings cancel, and a lone layer or chain of such spins never quite orders. So the Monte Carlo's figure is only an estimate: the temperature at which the order spreads across the finite sample that was simulated, or across one of its layers. Whether and where the real crystal orders would depend on its anisotropy and on quantum fluctuations, which are left out. The Curie–Weiss temperature is −71 K for these classical spins.", "The remaining notes are on the crystal's structure and ground state.", "The crystal's strongest bonds, judged by their lengths, formed layers before its relaxation, and now form a three-dimensional network."]}, "run_times": {"this_property": ["r²SCAN+rVV10 single point, 10 runs (12 atoms, spin-polarised): from 48 s to 3.6 min (both of those: 72 k-points) on 4 vCPUs (Intel Xeon), summing to 18 min.", "r²SCAN+rVV10 single point, 4 runs (24 atoms, spin-polarised): from 49 s to 82 s (both of those: 36 k-points) on 16 vCPUs (Intel Xeon), summing to 4.3 min.", "UppASD, classical Heisenberg Monte Carlo temperature scan with the model's ground state (2 spins and 8 couplings per cell, supercells of some thousands of spins): 49 s on 16 vCPUs (Intel Xeon).", "Together these used 2.6 vCPU-hours."]}}